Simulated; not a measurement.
{"formula": "Mo2GaC", "space_group": "P6_3/mmc", "property": "electron–phonon coupling and superconductivity", "method": {"name": "Harmonic phonons and their coupling to the electrons by linear response in r²SCAN, without spin–orbit coupling, and then the isotropic Eliashberg equations, with an assumed μ* of 0.13, the conventional value (arXiv:cond-mat/9604124), which we take at the phonons' root mean square energy", "program": "dft", "known_error": "In our tests on 39 superconductors it gave 0.3 to 5.5 times the measured transition temperature, and typically 1.3 times, on 20 its λ was typically 1.5 times the value inferred from experiment, and a few metals that hardly superconduct, or don't, got transitions of up to 12 K."}, "notes": ["The mesh of phonons stands for a supercell 12 Å wide. The electrons' smearing of 0.4 eV, with which the phonons were calculated, can hide a weak charge-density wave. For the sums over the Fermi surface, the phonons and their coupling were interpolated onto a much denser mesh.", "Our own script gets the gap at 0 K, which is Δ and not 2Δ, from the isotropic transition by Mitrović's fit, the coherence length from that gap, and the penetration depth from λ and the plasma energy, as means over directions for a crystal without defects."], "caution": "Some of these results are doubtful; see the notes after them.", "structure": {"cell": {"a": 3.056, "c": 13.09}, "sites": [["Mo", "4f", "1/3", "2/3", 0.5889], ["Ga", "2c", "1/3", "2/3", 0.25], ["C", "2a", 0, 0, 0]], "relaxed_in": "r²SCAN", "starting_structure": "a calculated one from the Materials Project"}, "values": {"electron_phonon_coupling_lambda": 0.86, "lambda_by_the_element_that_moves": {"Mo": 0.51, "Ga": 0.24, "C": 0.12}, "three_lowest_branches_share_of_lambda_percent": 24, "most_strongly_coupled_share_of_the_zone_that_gives_half_of_lambda_percent": 42, "superconducting_temperature_K": 9.8, "superconducting_temperature_at_other_mu_star_K": {"0.10": 12, "0.16": 7.7}, "superconducting_temperature_anisotropic_K": 11, "superconducting_temperature_by_mcmillans_formula_K": 11, "superconducting_temperature_by_allen_and_dynes_formula_K": 11, "superconducting_gap_meV": 1.6, "gap_spread_percent": 53, "london_penetration_depth_nm": 51, "coherence_length_nm": 36, "sommerfeld_coefficient_with_phonon_enhancement_mJ_per_K2_per_mol_of_formula_units": 9.7, "states_of_both_spins_at_fermi_level_per_eV_per_atom": 0.55, "plasma_energy_eV": 5.2, "root_mean_square_fermi_speed_1e6_m_per_s": 0.5, "coupling_weighted_logarithmic_mean_phonon_energy_meV": 20, "coupling_weighted_root_mean_square_phonon_energy_meV": 31, "lambda_times_mean_square_phonon_energy_meV2": 830, "phonon_energy_below_which_half_of_lambda_lies_meV": 19, "highest_phonon_energy_meV": 80}, "measured": ["The measured superconducting critical temperature is about 4 K (quoted by Ali et al., arXiv:1612.02907, 2016).", "Measured: superconducting temperature 4 K (MAX phase).", "Measured: superconducting temperature 3.9 K (MAX phase)."], "ground_state": {"method": "r²SCAN", "program": "dft", "energy_above_hull_meV_per_atom": 46, "magnetic_order": "none"}, "notes_on_the_results": {"notes": ["The anisotropic transition temperature is from equations that let the gap vary over the Fermi surface, and follow the density of states away from the Fermi level. At a quarter of that temperature, the middle 90% of the states at the Fermi level have gaps of 1.31 to 2.19 meV, a spread of 53% of their mean.", "With an eighth of the points on the mesh for the Fermi surface, λ comes out 3% lower, and the transition 0.7 K lower. The full mesh's density of states is within 3% of the converged one. The phonons' own mesh wasn't refined. At q = (0, 0, 0.5) and q = (0.5, 0, 0.5) in the reciprocal axes of the cell that is given, where a distortion would double the primitive cell, the phonons are merely interpolated, so an instability there could be missed."]}, "run_times": {"this_property": ["r²SCAN single point, 2 runs (8 atoms): 6 s (128 k-points) and 10 s (1,024 k-points) on 4 vCPUs (AMD EPYC).", "r²SCAN relaxation (8 atoms, 432 k-points, 4 steps): 11 s on 4 vCPUs (AMD EPYC).", "r²SCAN DFPT electron–phonon coupling with its ground state, Boltzmann resistivity and Eliashberg equations (8 atoms, 432 k-points, 16-point q-mesh, 8,192-point fine k- and q-mesh): 24 min on 60 vCPUs (Intel Xeon).", "Together these used 24 vCPU-hours."]}}